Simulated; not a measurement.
{"formula": "NaErS2", "space_group": "R-3m", "property": "point defect", "of": {"defect": "S vacancy"}, "method": {"name": "DD-RSH-CAM supercell at one k-point, with the atoms held where r²SCAN left them after a search in PBEsol, and corrected for its size", "program": "VASP 6.6.1, with our DFT code for the band gap and the permittivities, and pydefect 0.10.1 for the correction", "known_error": "Seven anion vacancies' levels were 0.2 eV from measured ones on average."}, "notes": ["Charges from +2 to 0 were calculated, in a supercell of 48 atoms whose images lie 10.5 Å apart. There, at one mean-value k-point, away from Γ, VASP relaxed six defect structures with PBEsol, and then, with r²SCAN, the best at each charge that the defect held. A relaxation stops, often at its first step in the second functional, once it is predicted to gain under 4 meV more in the first or 8 meV in the second, and that gain is counted. One that runs out of steps may have up to 50 meV left. The size correction (after Kumagai and Oba) uses a static permittivity of 8.4 to 14.3 by axis.", "The remaining notes are on the crystal's structure and ground state.", "Er is calculated as trivalent, with its 4f electrons held in the core, so their moment and levels are left out. Its PAW file is pslibrary's, regenerated with an added f projector that was set by agreement with VASP.", "The gap in r²SCAN is usually too narrow, but the 4f levels that are left out, above all Pr's and Tb's, can really lie inside a wide gap, and make the real one narrower still."], "caution": "Some of these results are doubtful; see the notes after them.", "structure": {"cell": {"a": 3.931, "c": 19.821}, "sites": [["Na", "3a", 0, 0, 0], ["Er", "3b", 0, 0, 0.5], ["S", "6c", 0, 0, 0.2421]], "relaxed_in": "r²SCAN", "starting_structure": "a measured one from the Crystallography Open Database"}, "values": {"host_band_gap_eV": 3.93, "stable_charges": [2, 1, 0], "further_charges_may_be_stable": true, "transition_levels": [{"charges": "+2/+1", "above_valence_band_eV": 2.48, "below_conduction_band_eV": 1.46}, {"charges": "+1/0", "above_valence_band_eV": 3.24, "below_conduction_band_eV": 0.7}]}, "ground_state": {"method": "r²SCAN", "program": "our DFT code", "energy_above_hull_meV_per_atom": 0, "magnetic_order_without_4f_moments": "none"}, "notes_on_the_results": {"notes": ["VASP then ran DD-RSH-CAM on three of the defect's structures and on the perfect cell, with the atoms held. Those are the states that were stable in r²SCAN or might become so, and the hybrid hasn't tested any other charge. The valence-band top is the perfect cell's highest level, moved by r²SCAN's step from its k-point to the true top, and the gap of 3.9 eV is DD-RSH-CAM's by our DFT code. The 4f electrons of Er are held in the core, so any band edge, level or trapping that they would bring is left out. DD-RSH-CAM's share of exact exchange falls from 100% at short range to 21% at long range, which is the inverse of the crystal's electronic permittivity, and is half way between at 0.4 Å.", "As the Fermi level rises through the gap, the defect's charge goes from +2 to +1, then 0. (+2/+1) lies 2.48 eV above the valence-band top and 1.46 eV below the conduction-band bottom. (+1/0) lies 3.24 eV above the valence-band top and 0.70 eV below the conduction-band bottom. No negative state was found to be stable in the gap.", "Counting from the valence-band top, the study from r²SCAN's energies, in HSE06's gap of 3.3 eV, has (+2/+1) at 1.93 eV; (+1/0) at 2.80 eV. That puts (+2/+1) 1.32 eV and (+1/0) 0.45 eV below HSE06's conduction-band bottom.", "At a charge of +2, its 3 nearest Er (at first 2.72 Å away) move about 0.3 Å outwards, and its 3 nearest Na (at first 2.90 Å away) move about 0.25 Å outwards. At a charge of +1, with one unpaired electron and 79% of the atoms' spin on three Er, its 3 nearest Er (at first 2.72 Å away) move about 0.1 Å outwards, and its 3 nearest Na (at first 2.90 Å away) move about 0.1 Å outwards. At a charge of 0, its 3 nearest Er (at first 2.72 Å away) move about 0.05 Å inwards, and its 3 nearest Na (at first 2.90 Å away) move about 0.05 Å inwards.", "No run was made at a negative charge, since the search stops where PBEsol shows no level of the defect's own for more electrons, so such a state isn't ruled out.", "The remaining notes are on the crystal's structure and ground state.", "Learned potentials relaxed some other structures of this formula and put them higher, and DFT didn't calculate them, so one may still be lower."]}, "run_times": {"this_property": ["Our DFT code, r²SCAN DFPT permittivity and Born charges with their ground state (4 atoms, 108 k-points, 256-point k-mesh for the field's response in a reduced basis, 400-point k-mesh for the sum of the electric susceptibility): 55 s on 4 vCPUs (AMD EPYC).", "Our DFT code, RPA@r²SCAN dielectric matrix at one q-point with its ground state (4 atoms, 4 k-points, 794 empty bands, 150 eV screening cutoff): 9 s on 4 vCPUs (Intel Xeon).", "Our DFT code, DD-RSH-CAM single point (4 atoms, 108 k-points): 23 s on 16 vCPUs (Intel Xeon).", "Our DFT code, DD-RSH-CAM's screened stand-in single point with band energies (4 atoms, 108 k-points, bands at 1 k-point): 23 s on 16 vCPUs (Intel Xeon).", "Our DFT code, r²SCAN single point (4 atoms, 108 k-points): 6 s on 4 vCPUs (Intel Xeon).", "Our DFT code, HSE06 single point with band energies (4 atoms, 108 k-points, bands at 1 k-point): 15 s on 16 vCPUs (Intel Xeon).", "Our DFT code, r²SCAN single point with band energies (4 atoms, 256 k-points, bands at 4 k-points): 7 s on 4 vCPUs (Intel Xeon).", "Our DFT code, r²SCAN DFPT Γ-point phonons, permittivity and Born charges with their ground state (4 atoms, 108 k-points, 256-point k-mesh for the field's response in a reduced basis, 400-point k-mesh for the sum of the electric susceptibility): 86 s on 4 vCPUs (AMD EPYC).", "pydefect, finite-size charge corrections, 8 runs: 2 to 3 s each on 4 vCPUs, summing to 19 s.", "Its runs, timed or not, include those on the perfect crystal, and the semilocal search for the defect's structures."]}}